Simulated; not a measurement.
{"formula": "CuRuF5", "space_group": "Imm2", "property": "magnetic moments under pressure", "method": {"name": "r²SCAN, from cells of slightly less and more volume with the shape and atoms relaxed, at 0 K", "program": "dft", "known_error": "In our tests of r²SCAN on three strongly magnetic metals, the net moment's fall with pressure was within 12% of the measured one in two of them, but three times too small in YFe₂, and in 29 crystals whose d ln m/d ln V was 1 or more, another meta-GGA found no magnetic order in half, and typically differed by a factor of two in the rest."}, "notes": ["The remaining notes are on the crystal's structure and ground state.", "Without a U, r²SCAN can turn an insulating oxide or halide with moments into a metal.", "r²SCAN can give a metal moments that are too large, or that the real one lacks, and can choose the wrong order."], "caution": "Some of these results are doubtful; see the notes after them.", "values": {"log_moment_slope_with_log_volume": 0.01, "hydrostatic_bulk_modulus_GPa": 61.8}, "structure": {"cell": {"a": 6.435, "b": 7.603, "c": 3.934}, "sites": [["Cu", "2a", 0, 0, 0], ["Ru", "2b", 0, 0.5, 0.0635], ["F", "2b", 0, 0.5, 0.5636], ["F", "4c", 0.199, 0, 0.5611], ["F", "4d", 0, 0.2446, 0.0835]], "relaxed_in": "r²SCAN", "starting_structure": "a calculated one from the Alexandria database"}, "ground_state": {"method": "r²SCAN", "program": "dft", "energy_above_hull_meV_per_atom": 90, "magnetic_order": "ferromagnetic"}, "notes_on_the_results": {"notes": ["With 2% less and more volume (steps of 0.02 in ln V), and the shape and atoms relaxed, in the same magnetic order, the pressure changes by +1.43 and −1.04 GPa, which is a bulk modulus of 61.8 GPa. Each 1% of volume changes a by 0.73%, b by 0.01% and c by 0.26%.", "The integral of the spin density's size, which is 0.30 μB per atom, changes by 0.00% when squeezed and by +0.02% when stretched, so d ln m/d ln V is 0.01. The net moment doesn't change.", "Its elastic constants didn't settle whether the structure is mechanically stable, and these results are for it with its symmetry kept.", "The remaining notes are on the crystal's structure and ground state.", "The ground state leaves out spin–orbit coupling, which is strong on Ru, and can change or remove the moments, and with them the order and any gap."]}, "run_times": {"this_property": ["r²SCAN relaxation in a fixed cell, 8 runs (7 atoms, 1,215 k-points, spin-polarised): from 27 s (3 steps) to 58 s (5 steps) on 16 vCPUs (AMD EPYC), summing to 5.5 min."]}}